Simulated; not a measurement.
{"formula": "Cs3Tl3CdBr8", "space_group": "R-3m", "property": "refractive index and optical absorption", "method": {"name": "r²SCAN+rVV10 by independent particles, moved to HSE06's gap, without excitons, local fields, phonons or spin–orbit coupling", "program": "dft", "known_error": "In our tests on 54 crystals with direct gaps over 1.2 eV, it missed the refractive index measured below the gap by 3% on average, while Abbe numbers were about a quarter too high, and absorption near the edge was often only half the measured."}, "notes": ["If p, d or f levels of Tl form a band edge, spin–orbit coupling mixes them, which can brighten a weak or forbidden transition, though not one that parity forbids, and can shrink the spread between polarisations.", "The onsets share the error of HSE06's gap. In our tests on ten halides of Tl or Pb, HSE06 without spin–orbit coupling missed the measured gap by 0.3 eV on average, either way.", "In our tests on five halides of Tl or Pb, HSE06's gap with the coupling was 0.4 to 1.0 eV narrower than the measured one.", "Coordinates of k are in the reciprocal axes of the conventional cell.", "The remaining notes are on the crystal's structure and ground state.", "Without spin–orbit coupling, the gap in r²SCAN+rVV10 of a halide of Tl or Pb is typically about 10% too narrow.", "With spin–orbit coupling a gap in r²SCAN+rVV10 is usually too narrow, so it needn't be nearer the real one than the gap without."], "caution": "Some of these results are doubtful; see the notes after them.", "values": {"refractive_index_at_long_wavelengths": 1.83, "electronic_permittivity": 3.34, "refractive_index_at_589_nm": 1.88, "birefringence_at_long_wavelengths": 0.001, "birefringence_at_589_nm": 0.003, "abbe_number": 22, "onset_of_direct_absorption_at_1_per_μm_eV": 4.39, "onset_above_band_gap_eV": 0.35, "onset_of_direct_absorption_at_10_per_μm_eV": 4.67, "direct_absorption_at_589_nm_per_μm": 0, "efficiency_of_an_ideal_solar_cell_0.5_μm_thick_by_direct_absorption_percent": 0.0}, "structure": {"cell": {"a": 9.9, "c": 22.28}, "sites": [["Cs", "9d", 0.5, 0, 0.5], ["Tl", "9e", 0.5, 0, 0], ["Cd", "3b", 0, 0, 0.5], ["Br", "6c", 0, 0, 0.2587], ["Br", "18h", 0.1334, 0.8666, 0.5739]], "relaxed_in": "r²SCAN+rVV10", "starting_structure": "a calculated one from the Alexandria database"}, "ground_state": {"method": "r²SCAN+rVV10", "program": "dft", "energy_above_hull_meV_per_atom": 68, "magnetic_order": "none"}, "notes_on_the_results": {"notes": ["Every transition is moved up by 0.52 eV, which makes the least direct gap 4.12 eV, as in HSE06. The band gap in HSE06 is 4.04 eV, and without phonons nothing is absorbed between the two.", "The transition across r²SCAN+rVV10's least direct gap, at the zone-boundary point k = (0, 0, 1.5), is forbidden or nearly so: its Kane energy 2|p|²/m is under 0.01 eV. The first transition at that point whose mean Kane energy is 1 eV or more lies 0.22 eV higher.", "Some polarisation reaches 1 per μm at 4.36 eV, and at 4.52 eV all of them do, a spread of 0.16 eV. By axis, it is first reached at 4.52 eV across c and 4.36 eV along c.", "Up to 11 eV, the mean ε₂, smoothed by 0.1 eV, has peaks of 5.3 at 5.9 eV, 6.3 at 6.7 eV and 3.0 at 9.1 eV.", "Spin–orbit coupling, which is left out, narrows the least direct gap by 0.28 eV, and may move the onsets by as much."]}, "run_times": {"this_property": ["HSE06 single point with band energies (15 atoms, 2×2×2 k-mesh, bands at 1 k-point): 15 s on 16 vCPUs (Intel Xeon).", "r²SCAN+rVV10 single point with independent-particle optics (15 atoms, 3×3×3 k-mesh, 176 bands, k·p interpolation between the k-points): 79 s on 4 vCPUs (Intel Xeon).", "r²SCAN+rVV10 single point with independent-particle optics (15 atoms, 3×3×3 k-mesh, 1 k-point for the optics, 47 empty bands): 50 s on 4 vCPUs (Intel Xeon).", "Together these used 13 vCPU-minutes."]}}